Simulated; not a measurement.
{"series": "O K edges: oxygen vacancies in amorphous InGaZnO₄ of low density (4.75 g/cm³)", "what_changes": "the site", "about": "These values are gathered from the members' own records, and the series may have further members that aren't given here. A pair of members is compared in the methods that have both. The methods disagree on it if two put it in opposite orders, each by more than any stated margin, and it's otherwise too close to tell if one is within that margin. Signs are counted likewise. A percentage is null where the mean size is within the margin. Agreement between methods doesn't show that they're right.", "quantities": [{"quantity": "the edge of the most changed O within 4 Å at charge +2, in eV", "methods_and_checks": ["Plane-wave PAW DFT in VASP 6.6.1, with the potentials In_d, Ga_d_GW, Zn, O and H, at 450 eV, in a periodic amorphous cell of about 72 metal atoms, made self-consistent at the one k-point (¼, ¼, ¼). Each run begins with a rough one in PBEsol, which in a charged cell gives a BRMIX warning, as it starts from neutral atoms. Every run is a single point at a structure that r²SCAN relaxed in our DFT code, in a cell that a learned potential had quenched. A defect's structure is a minimum from a search about one site. It needn't be the lowest there, nor its charge the stable one. The cell has one defect for about 100 O, and a uniform background cancels any charge. Its O are matched to the perfect film's by the least movement, which also names any vacant site, and a distance from the defect is from the nearest of that site and its H. The O K edge is the absorption of X-rays by one O's 1s electron, in the dipole approximation, as the mean of three polarisations. The cell is made self-consistent, without spin, with a whole 1s electron or half of one taken from that O and from the cell, in the meta-GGA r²SCAN or LAK. With that density held, the empty levels are found at four special k-points. A line's energy is its level, plus the cost in total energy of the whole hole in the same functional, plus one constant for each method, which puts crystalline ZnO's highest peak at 537.6 eV, the median of seven published spectra, which span 1.1 eV. Lines are Gaussians, 1 eV wide at half height, and there are no vibrations or excitations of a second electron. Everything is for 528 to 548 eV. The edge is where the cross-section first reaches 0.25 Mb, the mean energy is weighted by it, and a peak is a maximum that stands out by 3% of the highest. An initial-state shift is the depth of r²SCAN's 1s level with no hole, less the mean in the perfect cell. For that, the levels of the half of the atoms that lie furthest from the defect are aligned with the perfect cell's. The O is the hydroxyl's, or at a vacancy the one within 4 Å whose level the vacancy changes most, up or down. It's compared with the O at the same site of the perfect film. A film's spectrum would be the mean over all its O. The initial-state shifts aren't corrected for the charged defect's periodic images or background. In, Ga and Zn count as bonded to O within 2.65, 2.35 and 2.5 Å, and to H within 2.45, 2.2 and 2.25, and H to O within 1.3. At three sites in r²SCAN with a whole hole, a 3×3×3 mesh in place of the four k-points changed the cross-section by 1% on average, and moved the edge and peaks by at most 0.1 eV, though a faint peak can come or go. No larger cell was tried, and no second code has repeated a spectrum. Six measured peaks of crystalline β-Ga₂O₃, In₂O₃ and Mg(OH)₂ were compared with our nearest ones. On the scale that we had fixed beforehand, from the highest peaks of ZnO and MgO, r²SCAN's with a whole hole were 1.0 eV off on average, or 30% of the peaks' spacing, which misses our bar of 15%. That matched different peaks of MgO, so after seeing the spectra we set the scale here on ZnO alone. On it the miss is 0.5 eV (15%) with a whole hole in either functional, which is no fresh test. Half a hole does as well on the oxides, but gives no separate first peak in the hydroxide. The heights weren't checked, and we found no measured spectrum of a film like these or of a defect."], "members": [{"note": "Its form lies over another that a wider search found at its site.", "r²SCAN, whole hole": 532.42, "r²SCAN, half a hole": 532.45, "LAK, whole hole": 532.25}, {"member": "cell 1, site 100, from a later search, O 90 (InGa2)", "note": "Its form leaves a lasting rearrangement of the film.", "r²SCAN, whole hole": 532.21, "LAK, whole hole": 532.16}, {"member": "cell 1, site 143, O 161 (In2Zn)", "note": "Its form lies over another that a wider search found at its site.", "r²SCAN, whole hole": 530.7, "r²SCAN, half a hole": 530.8, "LAK, whole hole": 530.41}, {"member": "cell 1, site 149, O 81 (In3Zn)", "note": "Its form leaves a lasting rearrangement of the film.", "r²SCAN, whole hole": 529.89, "r²SCAN, half a hole": 529.96, "LAK, whole hole": 529.71}, {"note": "Its form leaves a lasting rearrangement of the film.", "r²SCAN, whole hole": 532.13, "r²SCAN, half a hole": 532.08, "LAK, whole hole": 531.94}, {"member": "cell 2, site 107, O 105 (In2Ga)", "r²SCAN, whole hole": 530.52, "r²SCAN, half a hole": 530.53, "LAK, whole hole": 530.32}, {"member": "cell 2, site 110, O 86 (InGaZn)", "r²SCAN, whole hole": 531.76, "r²SCAN, half a hole": 531.59, "LAK, whole hole": 531.64}, {"r²SCAN, whole hole": 531.99, "r²SCAN, half a hole": 531.74, "LAK, whole hole": 531.87}, {"r²SCAN, whole hole": 531.46, "r²SCAN, half a hole": 531.56, "LAK, whole hole": 531.76}, {"member": "cell 3, site 119, O 85 (In2Zn2)", "r²SCAN, whole hole": 531.87, "r²SCAN, half a hole": 531.72, "LAK, whole hole": 531.76}, {"note": "Its form lies over another that a wider search found at its site."}, {"note": "Its form leaves a lasting rearrangement of the film.", "r²SCAN, whole hole": 531.83, "r²SCAN, half a hole": 531.89, "LAK, whole hole": 531.79}, {"member": "cell 3, site 92, O 96 (In4)", "note": "Its form lies over another that a wider search found at its site.", "r²SCAN, whole hole": 531.46, "LAK, whole hole": 531.31}, {"member": "cell 3, site 92, from a later search, O 124 (In2Ga)", "note": "Its form leaves a lasting rearrangement of the film.", "r²SCAN, whole hole": 531.53, "r²SCAN, half a hole": 531.48}, {"member": "cell 4, site 149, O 142 (GaZn2)", "note": "Its form lies over another that a wider search found at its site.", "r²SCAN, whole hole": 531.87, "r²SCAN, half a hole": 531.74, "LAK, whole hole": 531.71}, {"member": "cell 4, site 149, from a later search, O 132 (Zn4)", "r²SCAN, whole hole": 531.99, "r²SCAN, half a hole": 532.01, "LAK, whole hole": 531.71}, {"member": "cell 4, site 78, O 77 (Ga2Zn)", "r²SCAN, half a hole": 532.5, "LAK, whole hole": 532.09}, {"member": "cell 4, site 97, O 89 (InGaZn)", "note": "Its form leaves a lasting rearrangement of the film.", "r²SCAN, whole hole": 531.91, "r²SCAN, half a hole": 531.78, "LAK, whole hole": 531.67}, {"member": "cell 5, site 103, O 80 (In3Zn)", "note": "Its form leaves a lasting rearrangement of the film. Its form relaxes to another structure in HSE06.", "r²SCAN, whole hole": 531.46, "r²SCAN, half a hole": 531.23, "LAK, whole hole": 531.32}, {"member": "cell 5, site 116, O 111 (In3Zn)", "note": "Its form leaves a lasting rearrangement of the film. Its form relaxes to another structure in HSE06.", "r²SCAN, whole hole": 531.26, "r²SCAN, half a hole": 531.14}, {"member": "cell 5, site 150, O 86 (In2Ga)", "r²SCAN, whole hole": 531.54, "r²SCAN, half a hole": 531.44, "LAK, whole hole": 531.42}, {"member": "cell 5, site 161, O 161 (InGa2)", "r²SCAN, whole hole": 531.63, "r²SCAN, half a hole": 531.55, "LAK, whole hole": 531.55}, {"note": "Its form lies over another that a wider search found at its site.", "r²SCAN, whole hole": 531.66, "LAK, whole hole": 531.6}, {"member": "cell 6, site 152, O 89 (InGa2)", "note": "Its form leaves a lasting rearrangement of the film.", "r²SCAN, whole hole": 531.82, "r²SCAN, half a hole": 532.1, "LAK, whole hole": 531.75}, {"note": "Its form leaves a lasting rearrangement of the film. Its form lies over another that a wider search found at its site.", "r²SCAN, whole hole": 530.12, "r²SCAN, half a hole": 530.05, "LAK, whole hole": 529.98}, {"member": "cell 6, site 84, O 94 (InGaZn)", "note": "Its form lies over another that a wider search found at its site.", "r²SCAN, whole hole": 532.33, "r²SCAN, half a hole": 532.44, "LAK, whole hole": 532.22}, {"member": "cell 7, site 124, O 115 (In2Ga)", "note": "Its form lies over another that a wider search found at its site.", "r²SCAN, whole hole": 531.57, "r²SCAN, half a hole": 531.5, "LAK, whole hole": 531.52}, {"member": "cell 7, site 124, from a later search, O 90 (InGa2)", "note": "Its form leaves a lasting rearrangement of the film.", "r²SCAN, whole hole": 532.41, "r²SCAN, half a hole": 532.38, "LAK, whole hole": 532.36}, {"member": "cell 7, site 130, O 120 (Ga2Zn)", "note": "Its form leaves a lasting rearrangement of the film.", "r²SCAN, whole hole": 532.07, "r²SCAN, half a hole": 532.2, "LAK, whole hole": 531.89}, {"note": "Its form leaves a lasting rearrangement of the film. Its form lies over another that a wider search found at its site.", "r²SCAN, whole hole": 531.02, "r²SCAN, half a hole": 531.12, "LAK, whole hole": 530.77}, {"member": "cell 7, site 148, from a later search, O 151 (InGaZn2)", "note": "Its form leaves a lasting rearrangement of the film.", "r²SCAN, whole hole": 531.86, "r²SCAN, half a hole": 531.77, "LAK, whole hole": 531.77}, {"member": "cell 7, site 149, O 98 (In2GaZn)", "r²SCAN, whole hole": 532.06, "r²SCAN, half a hole": 532.13, "LAK, whole hole": 531.96}, {"member": "cell 8, site 114, O 96 (Ga3)", "note": "Its form leaves a lasting rearrangement of the film.", "r²SCAN, whole hole": 532.15, "r²SCAN, half a hole": 532.37, "LAK, whole hole": 532.08}, {"r²SCAN, whole hole": 532.1, "r²SCAN, half a hole": 532.0, "LAK, whole hole": 531.95}, {"member": "cell 8, site 152, O 136 (Ga2Zn)", "note": "Its form leaves a lasting rearrangement of the film. Its form relaxes to another structure in HSE06.", "r²SCAN, whole hole": 531.8, "r²SCAN, half a hole": 531.9, "LAK, whole hole": 531.6}, {"member": "cell 8, site 99, O 165 (In3Ga)", "note": "Its form leaves a lasting rearrangement of the film.", "r²SCAN, whole hole": 532.1, "r²SCAN, half a hole": 531.95, "LAK, whole hole": 531.97}]}, {"quantity": "the mean energy of the most changed O within 4 Å at charge +2, in eV", "methods_and_checks": ["Plane-wave PAW DFT in VASP 6.6.1, with the potentials In_d, Ga_d_GW, Zn, O and H, at 450 eV, in a periodic amorphous cell of about 72 metal atoms, made self-consistent at the one k-point (¼, ¼, ¼). Each run begins with a rough one in PBEsol, which in a charged cell gives a BRMIX warning, as it starts from neutral atoms. Every run is a single point at a structure that r²SCAN relaxed in our DFT code, in a cell that a learned potential had quenched. A defect's structure is a minimum from a search about one site. It needn't be the lowest there, nor its charge the stable one. The cell has one defect for about 100 O, and a uniform background cancels any charge. Its O are matched to the perfect film's by the least movement, which also names any vacant site, and a distance from the defect is from the nearest of that site and its H. The O K edge is the absorption of X-rays by one O's 1s electron, in the dipole approximation, as the mean of three polarisations. The cell is made self-consistent, without spin, with a whole 1s electron or half of one taken from that O and from the cell, in the meta-GGA r²SCAN or LAK. With that density held, the empty levels are found at four special k-points. A line's energy is its level, plus the cost in total energy of the whole hole in the same functional, plus one constant for each method, which puts crystalline ZnO's highest peak at 537.6 eV, the median of seven published spectra, which span 1.1 eV. Lines are Gaussians, 1 eV wide at half height, and there are no vibrations or excitations of a second electron. Everything is for 528 to 548 eV. The edge is where the cross-section first reaches 0.25 Mb, the mean energy is weighted by it, and a peak is a maximum that stands out by 3% of the highest. An initial-state shift is the depth of r²SCAN's 1s level with no hole, less the mean in the perfect cell. For that, the levels of the half of the atoms that lie furthest from the defect are aligned with the perfect cell's. The O is the hydroxyl's, or at a vacancy the one within 4 Å whose level the vacancy changes most, up or down. It's compared with the O at the same site of the perfect film. A film's spectrum would be the mean over all its O. The initial-state shifts aren't corrected for the charged defect's periodic images or background. In, Ga and Zn count as bonded to O within 2.65, 2.35 and 2.5 Å, and to H within 2.45, 2.2 and 2.25, and H to O within 1.3. At three sites in r²SCAN with a whole hole, a 3×3×3 mesh in place of the four k-points changed the cross-section by 1% on average, and moved the edge and peaks by at most 0.1 eV, though a faint peak can come or go. No larger cell was tried, and no second code has repeated a spectrum. Six measured peaks of crystalline β-Ga₂O₃, In₂O₃ and Mg(OH)₂ were compared with our nearest ones. On the scale that we had fixed beforehand, from the highest peaks of ZnO and MgO, r²SCAN's with a whole hole were 1.0 eV off on average, or 30% of the peaks' spacing, which misses our bar of 15%. That matched different peaks of MgO, so after seeing the spectra we set the scale here on ZnO alone. On it the miss is 0.5 eV (15%) with a whole hole in either functional, which is no fresh test. Half a hole does as well on the oxides, but gives no separate first peak in the hydroxide. The heights weren't checked, and we found no measured spectrum of a film like these or of a defect."], "members": [{"note": "Its form lies over another that a wider search found at its site.", "r²SCAN, whole hole": 538.84, "r²SCAN, half a hole": 539.22, "LAK, whole hole": 538.8}, {"member": "cell 1, site 100, from a later search, O 90 (InGa2)", "note": "Its form leaves a lasting rearrangement of the film.", "r²SCAN, whole hole": 539.01, "r²SCAN, half a hole": 539.35, "LAK, whole hole": 538.98}, {"member": "cell 1, site 143, O 161 (In2Zn)", "note": "Its form lies over another that a wider search found at its site.", "r²SCAN, whole hole": 538.41, "r²SCAN, half a hole": 538.56, "LAK, whole hole": 538.3}, {"member": "cell 1, site 149, O 81 (In3Zn)", "note": "Its form leaves a lasting rearrangement of the film.", "r²SCAN, whole hole": 538.09, "r²SCAN, half a hole": 538.13, "LAK, whole hole": 538.02}, {"note": "Its form leaves a lasting rearrangement of the film.", "r²SCAN, whole hole": 538.61, "r²SCAN, half a hole": 538.93, "LAK, whole hole": 538.54}, {"member": "cell 2, site 107, O 105 (In2Ga)", "r²SCAN, whole hole": 538.19, "r²SCAN, half a hole": 538.45, "LAK, whole hole": 538.12}, {"member": "cell 2, site 110, O 86 (InGaZn)", "r²SCAN, whole hole": 538.52, "r²SCAN, half a hole": 538.78, "LAK, whole hole": 538.44}, {"r²SCAN, half a hole": 539.03, "LAK, whole hole": 538.59}, {"r²SCAN, half a hole": 538.82, "LAK, whole hole": 538.45}, {"member": "cell 3, site 119, O 85 (In2Zn2)", "r²SCAN, whole hole": 538.28, "r²SCAN, half a hole": 538.48, "LAK, whole hole": 538.24}, {"note": "Its form lies over another that a wider search found at its site."}, {"note": "Its form leaves a lasting rearrangement of the film.", "r²SCAN, whole hole": 538.28, "LAK, whole hole": 538.23}, {"member": "cell 3, site 92, O 96 (In4)", "note": "Its form lies over another that a wider search found at its site.", "r²SCAN, whole hole": 538.25, "r²SCAN, half a hole": 538.31, "LAK, whole hole": 538.23}, {"member": "cell 3, site 92, from a later search, O 124 (In2Ga)", "note": "Its form leaves a lasting rearrangement of the film.", "r²SCAN, half a hole": 538.59}, {"member": "cell 4, site 149, O 142 (GaZn2)", "note": "Its form lies over another that a wider search found at its site.", "r²SCAN, whole hole": 538.57, "r²SCAN, half a hole": 538.85, "LAK, whole hole": 538.44}, {"member": "cell 4, site 149, from a later search, O 132 (Zn4)", "r²SCAN, whole hole": 538.71, "r²SCAN, half a hole": 539.03, "LAK, whole hole": 538.64}, {"member": "cell 4, site 78, O 77 (Ga2Zn)", "r²SCAN, whole hole": 538.54, "r²SCAN, half a hole": 538.99, "LAK, whole hole": 538.46}, {"member": "cell 4, site 97, O 89 (InGaZn)", "note": "Its form leaves a lasting rearrangement of the film.", "r²SCAN, whole hole": 538.82, "r²SCAN, half a hole": 539.12, "LAK, whole hole": 538.73}, {"member": "cell 5, site 103, O 80 (In3Zn)", "note": "Its form leaves a lasting rearrangement of the film. Its form relaxes to another structure in HSE06.", "r²SCAN, whole hole": 538.1, "r²SCAN, half a hole": 538.24, "LAK, whole hole": 538.06}, {"member": "cell 5, site 116, O 111 (In3Zn)", "note": "Its form leaves a lasting rearrangement of the film. Its form relaxes to another structure in HSE06.", "r²SCAN, whole hole": 538.1, "r²SCAN, half a hole": 538.22, "LAK, whole hole": 538.1}, {"member": "cell 5, site 150, O 86 (In2Ga)", "r²SCAN, whole hole": 538.38, "LAK, whole hole": 538.27}, {"member": "cell 5, site 161, O 161 (InGa2)", "r²SCAN, whole hole": 538.1, "r²SCAN, half a hole": 538.35, "LAK, whole hole": 538.05}, {"note": "Its form lies over another that a wider search found at its site.", "r²SCAN, half a hole": 538.59, "LAK, whole hole": 538.37}, {"member": "cell 6, site 152, O 89 (InGa2)", "note": "Its form leaves a lasting rearrangement of the film.", "LAK, whole hole": 538.44}, {"note": "Its form leaves a lasting rearrangement of the film. Its form lies over another that a wider search found at its site.", "r²SCAN, whole hole": 538.15, "r²SCAN, half a hole": 538.19, "LAK, whole hole": 538.07}, {"member": "cell 6, site 84, O 94 (InGaZn)", "note": "Its form lies over another that a wider search found at its site.", "r²SCAN, whole hole": 538.52, "r²SCAN, half a hole": 538.83, "LAK, whole hole": 538.39}, {"member": "cell 7, site 124, O 115 (In2Ga)", "note": "Its form lies over another that a wider search found at its site.", "r²SCAN, whole hole": 538.69, "r²SCAN, half a hole": 538.93, "LAK, whole hole": 538.64}, {"member": "cell 7, site 124, from a later search, O 90 (InGa2)", "note": "Its form leaves a lasting rearrangement of the film.", "r²SCAN, whole hole": 538.6, "r²SCAN, half a hole": 538.9, "LAK, whole hole": 538.58}, {"member": "cell 7, site 130, O 120 (Ga2Zn)", "note": "Its form leaves a lasting rearrangement of the film.", "r²SCAN, whole hole": 538.45, "r²SCAN, half a hole": 538.84, "LAK, whole hole": 538.38}, {"note": "Its form leaves a lasting rearrangement of the film. Its form lies over another that a wider search found at its site.", "r²SCAN, whole hole": 538.13, "r²SCAN, half a hole": 538.38, "LAK, whole hole": 538.08}, {"member": "cell 7, site 148, from a later search, O 151 (InGaZn2)", "note": "Its form leaves a lasting rearrangement of the film.", "r²SCAN, whole hole": 538.07, "r²SCAN, half a hole": 538.3, "LAK, whole hole": 538.03}, {"member": "cell 7, site 149, O 98 (In2GaZn)", "r²SCAN, whole hole": 538.73, "r²SCAN, half a hole": 539.08, "LAK, whole hole": 538.68}, {"member": "cell 8, site 114, O 96 (Ga3)", "note": "Its form leaves a lasting rearrangement of the film.", "r²SCAN, whole hole": 538.88, "r²SCAN, half a hole": 539.29, "LAK, whole hole": 538.86}, {"r²SCAN, whole hole": 538.56, "r²SCAN, half a hole": 538.86, "LAK, whole hole": 538.54}, {"member": "cell 8, site 152, O 136 (Ga2Zn)", "note": "Its form leaves a lasting rearrangement of the film. Its form relaxes to another structure in HSE06.", "r²SCAN, whole hole": 538.57, "r²SCAN, half a hole": 538.84}, {"member": "cell 8, site 99, O 165 (In3Ga)", "note": "Its form leaves a lasting rearrangement of the film.", "r²SCAN, whole hole": 538.55, "LAK, whole hole": 538.48}]}, {"quantity": "the change from the perfect film in the edge of the most changed O within 4 Å at charge +2, in eV", "methods_and_checks": ["Plane-wave PAW DFT in VASP 6.6.1, with the potentials In_d, Ga_d_GW, Zn, O and H, at 450 eV, in a periodic amorphous cell of about 72 metal atoms, made self-consistent at the one k-point (¼, ¼, ¼). Each run begins with a rough one in PBEsol, which in a charged cell gives a BRMIX warning, as it starts from neutral atoms. Every run is a single point at a structure that r²SCAN relaxed in our DFT code, in a cell that a learned potential had quenched. A defect's structure is a minimum from a search about one site. It needn't be the lowest there, nor its charge the stable one. The cell has one defect for about 100 O, and a uniform background cancels any charge. Its O are matched to the perfect film's by the least movement, which also names any vacant site, and a distance from the defect is from the nearest of that site and its H. The O K edge is the absorption of X-rays by one O's 1s electron, in the dipole approximation, as the mean of three polarisations. The cell is made self-consistent, without spin, with a whole 1s electron or half of one taken from that O and from the cell, in the meta-GGA r²SCAN or LAK. With that density held, the empty levels are found at four special k-points. A line's energy is its level, plus the cost in total energy of the whole hole in the same functional, plus one constant for each method, which puts crystalline ZnO's highest peak at 537.6 eV, the median of seven published spectra, which span 1.1 eV. Lines are Gaussians, 1 eV wide at half height, and there are no vibrations or excitations of a second electron. Everything is for 528 to 548 eV. The edge is where the cross-section first reaches 0.25 Mb, the mean energy is weighted by it, and a peak is a maximum that stands out by 3% of the highest. An initial-state shift is the depth of r²SCAN's 1s level with no hole, less the mean in the perfect cell. For that, the levels of the half of the atoms that lie furthest from the defect are aligned with the perfect cell's. The O is the hydroxyl's, or at a vacancy the one within 4 Å whose level the vacancy changes most, up or down. It's compared with the O at the same site of the perfect film. A film's spectrum would be the mean over all its O. The initial-state shifts aren't corrected for the charged defect's periodic images or background. In, Ga and Zn count as bonded to O within 2.65, 2.35 and 2.5 Å, and to H within 2.45, 2.2 and 2.25, and H to O within 1.3. At three sites in r²SCAN with a whole hole, a 3×3×3 mesh in place of the four k-points changed the cross-section by 1% on average, and moved the edge and peaks by at most 0.1 eV, though a faint peak can come or go. No larger cell was tried, and no second code has repeated a spectrum. Six measured peaks of crystalline β-Ga₂O₃, In₂O₃ and Mg(OH)₂ were compared with our nearest ones. On the scale that we had fixed beforehand, from the highest peaks of ZnO and MgO, r²SCAN's with a whole hole were 1.0 eV off on average, or 30% of the peaks' spacing, which misses our bar of 15%. That matched different peaks of MgO, so after seeing the spectra we set the scale here on ZnO alone. On it the miss is 0.5 eV (15%) with a whole hole in either functional, which is no fresh test. Half a hole does as well on the oxides, but gives no separate first peak in the hydroxide. The heights weren't checked, and we found no measured spectrum of a film like these or of a defect."], "members": [{"note": "Its form lies over another that a wider search found at its site.", "r²SCAN, whole hole": 0.81, "r²SCAN, half a hole": 0.82, "LAK, whole hole": 0.72}, {"member": "cell 1, site 100, from a later search, O 90 (InGa2)", "note": "Its form leaves a lasting rearrangement of the film.", "r²SCAN, whole hole": -0.63, "r²SCAN, half a hole": -0.53, "LAK, whole hole": -0.64}, {"member": "cell 1, site 143, O 161 (In2Zn)", "note": "Its form lies over another that a wider search found at its site.", "r²SCAN, whole hole": -0.7, "r²SCAN, half a hole": -0.54, "LAK, whole hole": -0.86}, {"member": "cell 1, site 149, O 81 (In3Zn)", "note": "Its form leaves a lasting rearrangement of the film.", "r²SCAN, whole hole": -1.16, "r²SCAN, half a hole": -1.02, "LAK, whole hole": -1.25}, {"note": "Its form leaves a lasting rearrangement of the film.", "r²SCAN, whole hole": 0.25, "r²SCAN, half a hole": 0.18}, {"member": "cell 2, site 107, O 105 (In2Ga)", "r²SCAN, whole hole": -0.89, "r²SCAN, half a hole": -0.98, "LAK, whole hole": -0.99}, {"member": "cell 2, site 110, O 86 (InGaZn)", "r²SCAN, whole hole": 0.24, "r²SCAN, half a hole": 0.08, "LAK, whole hole": 0.21}, {"r²SCAN, whole hole": -0.21, "r²SCAN, half a hole": -0.37, "LAK, whole hole": -0.29}, {"r²SCAN, whole hole": -0.57, "r²SCAN, half a hole": -0.47, "LAK, whole hole": -0.18}, {"member": "cell 3, site 119, O 85 (In2Zn2)", "r²SCAN, whole hole": 0.26, "r²SCAN, half a hole": 0.28, "LAK, whole hole": 0.2}, {"note": "Its form lies over another that a wider search found at its site."}, {"note": "Its form leaves a lasting rearrangement of the film.", "r²SCAN, half a hole": 0.1, "LAK, whole hole": 0.06}, {"member": "cell 3, site 92, O 96 (In4)", "note": "Its form lies over another that a wider search found at its site.", "r²SCAN, half a hole": -0.08, "LAK, whole hole": -0.2}, {"member": "cell 3, site 92, from a later search, O 124 (In2Ga)", "note": "Its form leaves a lasting rearrangement of the film.", "r²SCAN, half a hole": 0.5, "LAK, whole hole": 0.37}, {"member": "cell 4, site 149, O 142 (GaZn2)", "note": "Its form lies over another that a wider search found at its site.", "r²SCAN, half a hole": -0.33}, {"member": "cell 4, site 149, from a later search, O 132 (Zn4)", "r²SCAN, whole hole": 0.09, "LAK, whole hole": -0.07}, {"member": "cell 4, site 78, O 77 (Ga2Zn)", "r²SCAN, whole hole": 0.2, "r²SCAN, half a hole": 0.15, "LAK, whole hole": 0.04}, {"member": "cell 4, site 97, O 89 (InGaZn)", "note": "Its form leaves a lasting rearrangement of the film.", "r²SCAN, whole hole": -0.04, "r²SCAN, half a hole": -0.26, "LAK, whole hole": -0.13}, {"member": "cell 5, site 103, O 80 (In3Zn)", "note": "Its form leaves a lasting rearrangement of the film. Its form relaxes to another structure in HSE06.", "r²SCAN, whole hole": -0.25, "r²SCAN, half a hole": -0.31, "LAK, whole hole": -0.33}, {"member": "cell 5, site 116, O 111 (In3Zn)", "note": "Its form leaves a lasting rearrangement of the film. Its form relaxes to another structure in HSE06.", "r²SCAN, whole hole": -0.37, "r²SCAN, half a hole": -0.43, "LAK, whole hole": -0.4}, {"member": "cell 5, site 150, O 86 (In2Ga)", "r²SCAN, whole hole": -0.45, "r²SCAN, half a hole": -0.6, "LAK, whole hole": -0.47}, {"member": "cell 5, site 161, O 161 (InGa2)", "r²SCAN, whole hole": -0.64, "r²SCAN, half a hole": -0.82, "LAK, whole hole": -0.58}, {"note": "Its form lies over another that a wider search found at its site.", "r²SCAN, whole hole": 0.07, "r²SCAN, half a hole": -0.1, "LAK, whole hole": 0.13}, {"member": "cell 6, site 152, O 89 (InGa2)", "note": "Its form leaves a lasting rearrangement of the film.", "r²SCAN, whole hole": -0.41, "r²SCAN, half a hole": -0.24, "LAK, whole hole": -0.41}, {"note": "Its form leaves a lasting rearrangement of the film. Its form lies over another that a wider search found at its site.", "r²SCAN, whole hole": -1.05, "r²SCAN, half a hole": -0.93, "LAK, whole hole": -1.11}, {"member": "cell 6, site 84, O 94 (InGaZn)", "note": "Its form lies over another that a wider search found at its site.", "r²SCAN, whole hole": 0.5, "r²SCAN, half a hole": 0.66, "LAK, whole hole": 0.46}, {"member": "cell 7, site 124, O 115 (In2Ga)", "note": "Its form lies over another that a wider search found at its site.", "r²SCAN, whole hole": -0.41, "r²SCAN, half a hole": -0.36, "LAK, whole hole": -0.45}, {"member": "cell 7, site 124, from a later search, O 90 (InGa2)", "note": "Its form leaves a lasting rearrangement of the film.", "r²SCAN, whole hole": -0.48, "r²SCAN, half a hole": -0.65}, {"member": "cell 7, site 130, O 120 (Ga2Zn)", "note": "Its form leaves a lasting rearrangement of the film.", "r²SCAN, whole hole": 0.28, "r²SCAN, half a hole": 0.07, "LAK, whole hole": 0.29}, {"note": "Its form leaves a lasting rearrangement of the film. Its form lies over another that a wider search found at its site.", "r²SCAN, whole hole": -0.84, "r²SCAN, half a hole": -0.68, "LAK, whole hole": -1.06}, {"member": "cell 7, site 148, from a later search, O 151 (InGaZn2)", "note": "Its form leaves a lasting rearrangement of the film.", "r²SCAN, whole hole": 0.48, "r²SCAN, half a hole": 0.45, "LAK, whole hole": 0.41}, {"member": "cell 7, site 149, O 98 (In2GaZn)", "r²SCAN, half a hole": 0.28, "LAK, whole hole": 0.24}, {"member": "cell 8, site 114, O 96 (Ga3)", "note": "Its form leaves a lasting rearrangement of the film.", "r²SCAN, whole hole": -0.64, "r²SCAN, half a hole": -0.67, "LAK, whole hole": -0.67}, {"r²SCAN, whole hole": 0.48, "LAK, whole hole": 0.45}, {"member": "cell 8, site 152, O 136 (Ga2Zn)", "note": "Its form leaves a lasting rearrangement of the film. Its form relaxes to another structure in HSE06.", "r²SCAN, whole hole": 0.76, "r²SCAN, half a hole": 0.49, "LAK, whole hole": 0.86}, {"member": "cell 8, site 99, O 165 (In3Ga)", "note": "Its form leaves a lasting rearrangement of the film.", "r²SCAN, whole hole": 0.15, "r²SCAN, half a hole": 0.06}]}, {"quantity": "the change from the perfect film in the mean energy of the most changed O within 4 Å at charge +2, in eV", "methods_and_checks": ["Plane-wave PAW DFT in VASP 6.6.1, with the potentials In_d, Ga_d_GW, Zn, O and H, at 450 eV, in a periodic amorphous cell of about 72 metal atoms, made self-consistent at the one k-point (¼, ¼, ¼). Each run begins with a rough one in PBEsol, which in a charged cell gives a BRMIX warning, as it starts from neutral atoms. Every run is a single point at a structure that r²SCAN relaxed in our DFT code, in a cell that a learned potential had quenched. A defect's structure is a minimum from a search about one site. It needn't be the lowest there, nor its charge the stable one. The cell has one defect for about 100 O, and a uniform background cancels any charge. Its O are matched to the perfect film's by the least movement, which also names any vacant site, and a distance from the defect is from the nearest of that site and its H. The O K edge is the absorption of X-rays by one O's 1s electron, in the dipole approximation, as the mean of three polarisations. The cell is made self-consistent, without spin, with a whole 1s electron or half of one taken from that O and from the cell, in the meta-GGA r²SCAN or LAK. With that density held, the empty levels are found at four special k-points. A line's energy is its level, plus the cost in total energy of the whole hole in the same functional, plus one constant for each method, which puts crystalline ZnO's highest peak at 537.6 eV, the median of seven published spectra, which span 1.1 eV. Lines are Gaussians, 1 eV wide at half height, and there are no vibrations or excitations of a second electron. Everything is for 528 to 548 eV. The edge is where the cross-section first reaches 0.25 Mb, the mean energy is weighted by it, and a peak is a maximum that stands out by 3% of the highest. An initial-state shift is the depth of r²SCAN's 1s level with no hole, less the mean in the perfect cell. For that, the levels of the half of the atoms that lie furthest from the defect are aligned with the perfect cell's. The O is the hydroxyl's, or at a vacancy the one within 4 Å whose level the vacancy changes most, up or down. It's compared with the O at the same site of the perfect film. A film's spectrum would be the mean over all its O. The initial-state shifts aren't corrected for the charged defect's periodic images or background. In, Ga and Zn count as bonded to O within 2.65, 2.35 and 2.5 Å, and to H within 2.45, 2.2 and 2.25, and H to O within 1.3. At three sites in r²SCAN with a whole hole, a 3×3×3 mesh in place of the four k-points changed the cross-section by 1% on average, and moved the edge and peaks by at most 0.1 eV, though a faint peak can come or go. No larger cell was tried, and no second code has repeated a spectrum. Six measured peaks of crystalline β-Ga₂O₃, In₂O₃ and Mg(OH)₂ were compared with our nearest ones. On the scale that we had fixed beforehand, from the highest peaks of ZnO and MgO, r²SCAN's with a whole hole were 1.0 eV off on average, or 30% of the peaks' spacing, which misses our bar of 15%. That matched different peaks of MgO, so after seeing the spectra we set the scale here on ZnO alone. On it the miss is 0.5 eV (15%) with a whole hole in either functional, which is no fresh test. Half a hole does as well on the oxides, but gives no separate first peak in the hydroxide. The heights weren't checked, and we found no measured spectrum of a film like these or of a defect."], "members": [{"note": "Its form lies over another that a wider search found at its site.", "r²SCAN, whole hole": 0.2, "r²SCAN, half a hole": 0.35, "LAK, whole hole": 0.24}, {"member": "cell 1, site 100, from a later search, O 90 (InGa2)", "note": "Its form leaves a lasting rearrangement of the film.", "r²SCAN, half a hole": 0.37, "LAK, whole hole": 0.4}, {"member": "cell 1, site 143, O 161 (In2Zn)", "note": "Its form lies over another that a wider search found at its site.", "r²SCAN, whole hole": -0.34, "r²SCAN, half a hole": -0.35, "LAK, whole hole": -0.38}, {"member": "cell 1, site 149, O 81 (In3Zn)", "note": "Its form leaves a lasting rearrangement of the film.", "r²SCAN, whole hole": 0.06, "r²SCAN, half a hole": -0.08, "LAK, whole hole": 0.03}, {"note": "Its form leaves a lasting rearrangement of the film.", "r²SCAN, whole hole": -0.06, "r²SCAN, half a hole": -0.04, "LAK, whole hole": -0.06}, {"member": "cell 2, site 107, O 105 (In2Ga)", "r²SCAN, whole hole": -0.04, "LAK, whole hole": -0.08}, {"member": "cell 2, site 110, O 86 (InGaZn)", "r²SCAN, whole hole": -0.06, "r²SCAN, half a hole": -0.08}, {"r²SCAN, whole hole": -0.15, "LAK, whole hole": -0.18}, {"r²SCAN, whole hole": 0.06, "r²SCAN, half a hole": 0.02, "LAK, whole hole": 0.03}, {"member": "cell 3, site 119, O 85 (In2Zn2)", "r²SCAN, whole hole": 0.09, "r²SCAN, half a hole": 0.07, "LAK, whole hole": 0.07}, {"note": "Its form lies over another that a wider search found at its site."}, {"note": "Its form leaves a lasting rearrangement of the film.", "r²SCAN, whole hole": -0.35, "r²SCAN, half a hole": -0.36, "LAK, whole hole": -0.37}, {"member": "cell 3, site 92, O 96 (In4)", "note": "Its form lies over another that a wider search found at its site.", "r²SCAN, half a hole": -0.38, "LAK, whole hole": -0.27}, {"member": "cell 3, site 92, from a later search, O 124 (In2Ga)", "note": "Its form leaves a lasting rearrangement of the film.", "r²SCAN, whole hole": 0.13, "LAK, whole hole": 0.04}, {"member": "cell 4, site 149, O 142 (GaZn2)", "note": "Its form lies over another that a wider search found at its site.", "r²SCAN, whole hole": -0.27, "r²SCAN, half a hole": -0.41, "LAK, whole hole": -0.3}, {"member": "cell 4, site 149, from a later search, O 132 (Zn4)", "r²SCAN, half a hole": -0.13, "LAK, whole hole": -0.13}, {"member": "cell 4, site 78, O 77 (Ga2Zn)", "r²SCAN, whole hole": 0.01, "r²SCAN, half a hole": 0.03, "LAK, whole hole": -0.03}, {"member": "cell 4, site 97, O 89 (InGaZn)", "note": "Its form leaves a lasting rearrangement of the film.", "r²SCAN, whole hole": 0.1, "r²SCAN, half a hole": 0.04, "LAK, whole hole": 0.08}, {"member": "cell 5, site 103, O 80 (In3Zn)", "note": "Its form leaves a lasting rearrangement of the film. Its form relaxes to another structure in HSE06.", "r²SCAN, half a hole": -0.45, "LAK, whole hole": -0.43}, {"member": "cell 5, site 116, O 111 (In3Zn)", "note": "Its form leaves a lasting rearrangement of the film. Its form relaxes to another structure in HSE06.", "r²SCAN, whole hole": -0.43, "r²SCAN, half a hole": -0.45}, {"member": "cell 5, site 150, O 86 (In2Ga)", "r²SCAN, whole hole": -0.15}, {"member": "cell 5, site 161, O 161 (InGa2)", "r²SCAN, whole hole": -0.35, "r²SCAN, half a hole": -0.59, "LAK, whole hole": -0.33}, {"note": "Its form lies over another that a wider search found at its site.", "r²SCAN, whole hole": -0.35}, {"member": "cell 6, site 152, O 89 (InGa2)", "note": "Its form leaves a lasting rearrangement of the film.", "r²SCAN, whole hole": -0.1, "r²SCAN, half a hole": -0.13, "LAK, whole hole": -0.09}, {"note": "Its form leaves a lasting rearrangement of the film. Its form lies over another that a wider search found at its site.", "r²SCAN, whole hole": -0.15, "LAK, whole hole": -0.15}, {"member": "cell 6, site 84, O 94 (InGaZn)", "note": "Its form lies over another that a wider search found at its site.", "r²SCAN, whole hole": -0.01, "r²SCAN, half a hole": 0.0, "LAK, whole hole": -0.04}, {"member": "cell 7, site 124, O 115 (In2Ga)", "note": "Its form lies over another that a wider search found at its site.", "r²SCAN, whole hole": 0.06, "r²SCAN, half a hole": 0.09, "LAK, whole hole": 0.02}, {"member": "cell 7, site 124, from a later search, O 90 (InGa2)", "note": "Its form leaves a lasting rearrangement of the film.", "r²SCAN, whole hole": -0.57, "r²SCAN, half a hole": -0.76, "LAK, whole hole": -0.56}, {"member": "cell 7, site 130, O 120 (Ga2Zn)", "note": "Its form leaves a lasting rearrangement of the film.", "r²SCAN, whole hole": -0.05, "r²SCAN, half a hole": -0.1, "LAK, whole hole": -0.03}, {"note": "Its form leaves a lasting rearrangement of the film. Its form lies over another that a wider search found at its site.", "r²SCAN, whole hole": 0.03, "r²SCAN, half a hole": -0.07, "LAK, whole hole": 0.01}, {"member": "cell 7, site 148, from a later search, O 151 (InGaZn2)", "note": "Its form leaves a lasting rearrangement of the film.", "r²SCAN, whole hole": -0.43, "r²SCAN, half a hole": -0.48, "LAK, whole hole": -0.4}, {"member": "cell 7, site 149, O 98 (In2GaZn)", "r²SCAN, half a hole": 0.05}, {"member": "cell 8, site 114, O 96 (Ga3)", "note": "Its form leaves a lasting rearrangement of the film.", "r²SCAN, half a hole": 0.09, "LAK, whole hole": 0.13}, {"r²SCAN, whole hole": 0.25, "r²SCAN, half a hole": 0.32, "LAK, whole hole": 0.24}, {"member": "cell 8, site 152, O 136 (Ga2Zn)", "note": "Its form leaves a lasting rearrangement of the film. Its form relaxes to another structure in HSE06.", "r²SCAN, whole hole": 0.07, "r²SCAN, half a hole": -0.06, "LAK, whole hole": 0.04}, {"member": "cell 8, site 99, O 165 (In3Ga)", "note": "Its form leaves a lasting rearrangement of the film.", "r²SCAN, whole hole": 0.04, "r²SCAN, half a hole": -0.05, "LAK, whole hole": 0.01}]}, {"quantity": "the edge of the most changed O within 4 Å at charge 0, in eV", "methods_and_checks": ["Plane-wave PAW DFT in VASP 6.6.1, with the potentials In_d, Ga_d_GW, Zn, O and H, at 450 eV, in a periodic amorphous cell of about 72 metal atoms, made self-consistent at the one k-point (¼, ¼, ¼). Each run begins with a rough one in PBEsol, which in a charged cell gives a BRMIX warning, as it starts from neutral atoms. Every run is a single point at a structure that r²SCAN relaxed in our DFT code, in a cell that a learned potential had quenched. A defect's structure is a minimum from a search about one site. It needn't be the lowest there, nor its charge the stable one. The cell has one defect for about 100 O, and a uniform background cancels any charge. Its O are matched to the perfect film's by the least movement, which also names any vacant site, and a distance from the defect is from the nearest of that site and its H. The O K edge is the absorption of X-rays by one O's 1s electron, in the dipole approximation, as the mean of three polarisations. The cell is made self-consistent, without spin, with a whole 1s electron or half of one taken from that O and from the cell, in the meta-GGA r²SCAN or LAK. With that density held, the empty levels are found at four special k-points. A line's energy is its level, plus the cost in total energy of the whole hole in the same functional, plus one constant for each method, which puts crystalline ZnO's highest peak at 537.6 eV, the median of seven published spectra, which span 1.1 eV. Lines are Gaussians, 1 eV wide at half height, and there are no vibrations or excitations of a second electron. Everything is for 528 to 548 eV. The edge is where the cross-section first reaches 0.25 Mb, the mean energy is weighted by it, and a peak is a maximum that stands out by 3% of the highest. An initial-state shift is the depth of r²SCAN's 1s level with no hole, less the mean in the perfect cell. For that, the levels of the half of the atoms that lie furthest from the defect are aligned with the perfect cell's. The O is the hydroxyl's, or at a vacancy the one within 4 Å whose level the vacancy changes most, up or down. It's compared with the O at the same site of the perfect film. A film's spectrum would be the mean over all its O. In, Ga and Zn count as bonded to O within 2.65, 2.35 and 2.5 Å, and to H within 2.45, 2.2 and 2.25, and H to O within 1.3. At three sites in r²SCAN with a whole hole, a 3×3×3 mesh in place of the four k-points changed the cross-section by 1% on average, and moved the edge and peaks by at most 0.1 eV, though a faint peak can come or go. No larger cell was tried, and no second code has repeated a spectrum. Six measured peaks of crystalline β-Ga₂O₃, In₂O₃ and Mg(OH)₂ were compared with our nearest ones. On the scale that we had fixed beforehand, from the highest peaks of ZnO and MgO, r²SCAN's with a whole hole were 1.0 eV off on average, or 30% of the peaks' spacing, which misses our bar of 15%. That matched different peaks of MgO, so after seeing the spectra we set the scale here on ZnO alone. On it the miss is 0.5 eV (15%) with a whole hole in either functional, which is no fresh test. Half a hole does as well on the oxides, but gives no separate first peak in the hydroxide. The heights weren't checked, and we found no measured spectrum of a film like these or of a defect."], "members": [{"member": "cell 1, site 100, O 79 (In2Ga)", "r²SCAN, whole hole": 531.98, "r²SCAN, half a hole": 531.88, "LAK, whole hole": 531.92}, {"member": "cell 1, site 143, O 121 (InGaZn)", "r²SCAN, whole hole": 531.32, "r²SCAN, half a hole": 531.2}, {"member": "cell 1, site 149, O 152 (In3Zn)", "note": "Its form leaves a lasting rearrangement of the film.", "r²SCAN, whole hole": 531.12, "r²SCAN, half a hole": 530.81, "LAK, whole hole": 531.07}, {"note": "Its form leaves a lasting rearrangement of the film."}, {"member": "cell 2, site 107, O 84 (InGaZn)", "note": "Its form leaves a lasting rearrangement of the film.", "r²SCAN, whole hole": 530.73, "r²SCAN, half a hole": 530.88, "LAK, whole hole": 530.7}, {"member": "cell 2, site 110, O 161 (In3Ga)", "note": "Its form relaxes to another structure in HSE06.", "r²SCAN, whole hole": 531.79, "r²SCAN, half a hole": 531.63, "LAK, whole hole": 531.7}, {"member": "cell 2, site 127, O 100 (GaZn2)", "r²SCAN, whole hole": 531.61, "r²SCAN, half a hole": 531.51, "LAK, whole hole": 531.5}, {"r²SCAN, whole hole": 531.84, "r²SCAN, half a hole": 532.15, "LAK, whole hole": 531.72}, {"member": "cell 3, site 119, O 85 (In2Zn2)", "note": "Its form leaves a lasting rearrangement of the film.", "r²SCAN, whole hole": 531.86, "r²SCAN, half a hole": 531.68, "LAK, whole hole": 531.78}, {"r²SCAN, whole hole": 531.68, "r²SCAN, half a hole": 531.59, "LAK, whole hole": 531.63}, {"r²SCAN, whole hole": 531.44, "r²SCAN, half a hole": 531.21, "LAK, whole hole": 531.36}, {"member": "cell 3, site 92, O 130 (In2Zn)", "r²SCAN, whole hole": 531.12, "r²SCAN, half a hole": 530.99, "LAK, whole hole": 531.01}, {"member": "cell 4, site 149, O 96 (In2GaZn)", "r²SCAN, whole hole": 531.73, "r²SCAN, half a hole": 531.67, "LAK, whole hole": 531.62}, {"member": "cell 4, site 78, O 77 (Ga2Zn)"}, {"member": "cell 4, site 97, O 89 (InGaZn)", "r²SCAN, whole hole": 531.47, "r²SCAN, half a hole": 531.45, "LAK, whole hole": 531.36}, {"member": "cell 5, site 103, O 140 (In2Ga)", "r²SCAN, whole hole": 531.47, "r²SCAN, half a hole": 531.23, "LAK, whole hole": 531.38}, {"member": "cell 5, site 116, O 127 (In3)", "r²SCAN, whole hole": 530.36, "r²SCAN, half a hole": 530.16, "LAK, whole hole": 530.21}, {"r²SCAN, whole hole": 531.19, "r²SCAN, half a hole": 530.99, "LAK, whole hole": 531.08}, {"member": "cell 5, site 161, O 139 (In2Zn)", "r²SCAN, whole hole": 531.17, "r²SCAN, half a hole": 531.04, "LAK, whole hole": 531.08}, {"member": "cell 6, site 152, O 152 (InZn2)", "r²SCAN, whole hole": 531.97, "r²SCAN, half a hole": 531.82, "LAK, whole hole": 531.76}, {"r²SCAN, whole hole": 530.5, "r²SCAN, half a hole": 530.19, "LAK, whole hole": 530.44}, {"member": "cell 7, site 124, O 109 (In2Zn)", "r²SCAN, whole hole": 530.65, "r²SCAN, half a hole": 530.39, "LAK, whole hole": 530.47}, {"member": "cell 7, site 130, O 87 (Ga3)", "note": "Its form lies over another that a wider search found at its site.", "r²SCAN, whole hole": 531.54, "r²SCAN, half a hole": 531.56, "LAK, whole hole": 531.47}, {"member": "cell 7, site 130, from a later search, O 112 (In3)", "note": "Its form leaves a lasting rearrangement of the film.", "LAK, whole hole": 531.31}, {"r²SCAN, whole hole": 532.58, "r²SCAN, half a hole": 532.73, "LAK, whole hole": 532.47}, {"member": "cell 7, site 149, O 142 (InGaZn)", "r²SCAN, whole hole": 530.68, "r²SCAN, half a hole": 530.48, "LAK, whole hole": 530.59}, {"member": "cell 8, site 114, O 163 (In2Ga)", "note": "Its form leaves a lasting rearrangement of the film.", "r²SCAN, half a hole": 531.42, "LAK, whole hole": 531.31}, {"note": "Its form leaves a lasting rearrangement of the film.", "r²SCAN, whole hole": 531.12, "r²SCAN, half a hole": 531.25, "LAK, whole hole": 530.94}, {"member": "cell 8, site 152, O 86 (InGaZn2)", "r²SCAN, whole hole": 531.55, "r²SCAN, half a hole": 531.32, "LAK, whole hole": 531.43}, {"member": "cell 8, site 99, O 78 (Ga2)", "r²SCAN, whole hole": 530.97, "r²SCAN, half a hole": 531.05, "LAK, whole hole": 530.89}]}, {"quantity": "the mean energy of the most changed O within 4 Å at charge 0, in eV", "methods_and_checks": ["Plane-wave PAW DFT in VASP 6.6.1, with the potentials In_d, Ga_d_GW, Zn, O and H, at 450 eV, in a periodic amorphous cell of about 72 metal atoms, made self-consistent at the one k-point (¼, ¼, ¼). Each run begins with a rough one in PBEsol, which in a charged cell gives a BRMIX warning, as it starts from neutral atoms. Every run is a single point at a structure that r²SCAN relaxed in our DFT code, in a cell that a learned potential had quenched. A defect's structure is a minimum from a search about one site. It needn't be the lowest there, nor its charge the stable one. The cell has one defect for about 100 O, and a uniform background cancels any charge. Its O are matched to the perfect film's by the least movement, which also names any vacant site, and a distance from the defect is from the nearest of that site and its H. The O K edge is the absorption of X-rays by one O's 1s electron, in the dipole approximation, as the mean of three polarisations. The cell is made self-consistent, without spin, with a whole 1s electron or half of one taken from that O and from the cell, in the meta-GGA r²SCAN or LAK. With that density held, the empty levels are found at four special k-points. A line's energy is its level, plus the cost in total energy of the whole hole in the same functional, plus one constant for each method, which puts crystalline ZnO's highest peak at 537.6 eV, the median of seven published spectra, which span 1.1 eV. Lines are Gaussians, 1 eV wide at half height, and there are no vibrations or excitations of a second electron. Everything is for 528 to 548 eV. The edge is where the cross-section first reaches 0.25 Mb, the mean energy is weighted by it, and a peak is a maximum that stands out by 3% of the highest. An initial-state shift is the depth of r²SCAN's 1s level with no hole, less the mean in the perfect cell. For that, the levels of the half of the atoms that lie furthest from the defect are aligned with the perfect cell's. The O is the hydroxyl's, or at a vacancy the one within 4 Å whose level the vacancy changes most, up or down. It's compared with the O at the same site of the perfect film. A film's spectrum would be the mean over all its O. In, Ga and Zn count as bonded to O within 2.65, 2.35 and 2.5 Å, and to H within 2.45, 2.2 and 2.25, and H to O within 1.3. At three sites in r²SCAN with a whole hole, a 3×3×3 mesh in place of the four k-points changed the cross-section by 1% on average, and moved the edge and peaks by at most 0.1 eV, though a faint peak can come or go. No larger cell was tried, and no second code has repeated a spectrum. Six measured peaks of crystalline β-Ga₂O₃, In₂O₃ and Mg(OH)₂ were compared with our nearest ones. On the scale that we had fixed beforehand, from the highest peaks of ZnO and MgO, r²SCAN's with a whole hole were 1.0 eV off on average, or 30% of the peaks' spacing, which misses our bar of 15%. That matched different peaks of MgO, so after seeing the spectra we set the scale here on ZnO alone. On it the miss is 0.5 eV (15%) with a whole hole in either functional, which is no fresh test. Half a hole does as well on the oxides, but gives no separate first peak in the hydroxide. The heights weren't checked, and we found no measured spectrum of a film like these or of a defect."], "members": [{"member": "cell 1, site 100, O 79 (In2Ga)", "r²SCAN, whole hole": 538.48, "r²SCAN, half a hole": 538.74, "LAK, whole hole": 538.45}, {"member": "cell 1, site 143, O 121 (InGaZn)", "r²SCAN, whole hole": 538.31, "r²SCAN, half a hole": 538.55, "LAK, whole hole": 538.27}, {"member": "cell 1, site 149, O 152 (In3Zn)", "note": "Its form leaves a lasting rearrangement of the film.", "r²SCAN, whole hole": 538.13, "r²SCAN, half a hole": 538.13, "LAK, whole hole": 538.11}, {"note": "Its form leaves a lasting rearrangement of the film."}, {"member": "cell 2, site 107, O 84 (InGaZn)", "note": "Its form leaves a lasting rearrangement of the film.", "r²SCAN, whole hole": 538.08, "r²SCAN, half a hole": 538.31, "LAK, whole hole": 538.01}, {"member": "cell 2, site 110, O 161 (In3Ga)", "note": "Its form relaxes to another structure in HSE06.", "r²SCAN, whole hole": 538.41}, {"member": "cell 2, site 127, O 100 (GaZn2)", "r²SCAN, whole hole": 538.41, "r²SCAN, half a hole": 538.6, "LAK, whole hole": 538.37}, {"r²SCAN, whole hole": 538.34, "LAK, whole hole": 538.24}, {"member": "cell 3, site 119, O 85 (In2Zn2)", "note": "Its form leaves a lasting rearrangement of the film.", "r²SCAN, whole hole": 538.35, "r²SCAN, half a hole": 538.5, "LAK, whole hole": 538.32}, {"r²SCAN, half a hole": 538.64}, {"r²SCAN, whole hole": 539.02, "r²SCAN, half a hole": 539.23, "LAK, whole hole": 538.95}, {"member": "cell 3, site 92, O 130 (In2Zn)", "r²SCAN, whole hole": 538.32, "r²SCAN, half a hole": 538.53, "LAK, whole hole": 538.25}, {"member": "cell 4, site 149, O 96 (In2GaZn)", "r²SCAN, whole hole": 538.35, "r²SCAN, half a hole": 538.62, "LAK, whole hole": 538.28}, {"member": "cell 4, site 78, O 77 (Ga2Zn)"}, {"member": "cell 4, site 97, O 89 (InGaZn)", "r²SCAN, whole hole": 538.51, "r²SCAN, half a hole": 538.74, "LAK, whole hole": 538.45}, {"member": "cell 5, site 103, O 140 (In2Ga)", "r²SCAN, whole hole": 538.75, "r²SCAN, half a hole": 538.87, "LAK, whole hole": 538.71}, {"member": "cell 5, site 116, O 127 (In3)", "r²SCAN, whole hole": 538.17, "r²SCAN, half a hole": 538.07, "LAK, whole hole": 538.15}, {"r²SCAN, whole hole": 538.22, "LAK, whole hole": 538.18}, {"member": "cell 5, site 161, O 139 (In2Zn)", "r²SCAN, whole hole": 538.18, "r²SCAN, half a hole": 538.34, "LAK, whole hole": 538.12}, {"member": "cell 6, site 152, O 152 (InZn2)", "r²SCAN, whole hole": 538.35, "r²SCAN, half a hole": 538.59, "LAK, whole hole": 538.22}, {"r²SCAN, whole hole": 538.31, "r²SCAN, half a hole": 538.25, "LAK, whole hole": 538.23}, {"member": "cell 7, site 124, O 109 (In2Zn)", "r²SCAN, whole hole": 538.54, "r²SCAN, half a hole": 538.6, "LAK, whole hole": 538.45}, {"member": "cell 7, site 130, O 87 (Ga3)", "note": "Its form lies over another that a wider search found at its site.", "r²SCAN, whole hole": 538.22, "r²SCAN, half a hole": 538.59, "LAK, whole hole": 538.18}, {"member": "cell 7, site 130, from a later search, O 112 (In3)", "note": "Its form leaves a lasting rearrangement of the film.", "r²SCAN, whole hole": 538.19, "r²SCAN, half a hole": 538.24, "LAK, whole hole": 538.08}, {"r²SCAN, whole hole": 538.78, "r²SCAN, half a hole": 539.18, "LAK, whole hole": 538.69}, {"member": "cell 7, site 149, O 142 (InGaZn)", "r²SCAN, half a hole": 538.61, "LAK, whole hole": 538.37}, {"member": "cell 8, site 114, O 163 (In2Ga)", "note": "Its form leaves a lasting rearrangement of the film.", "r²SCAN, whole hole": 538.58, "r²SCAN, half a hole": 538.85, "LAK, whole hole": 538.5}, {"note": "Its form leaves a lasting rearrangement of the film.", "r²SCAN, whole hole": 538.45, "r²SCAN, half a hole": 538.64, "LAK, whole hole": 538.32}, {"member": "cell 8, site 152, O 86 (InGaZn2)", "r²SCAN, whole hole": 538.44}, {"member": "cell 8, site 99, O 78 (Ga2)", "r²SCAN, whole hole": 538.44, "r²SCAN, half a hole": 538.75, "LAK, whole hole": 538.39}]}, {"quantity": "the change from the perfect film in the edge of the most changed O within 4 Å at charge 0, in eV", "methods_and_checks": ["Plane-wave PAW DFT in VASP 6.6.1, with the potentials In_d, Ga_d_GW, Zn, O and H, at 450 eV, in a periodic amorphous cell of about 72 metal atoms, made self-consistent at the one k-point (¼, ¼, ¼). Each run begins with a rough one in PBEsol, which in a charged cell gives a BRMIX warning, as it starts from neutral atoms. Every run is a single point at a structure that r²SCAN relaxed in our DFT code, in a cell that a learned potential had quenched. A defect's structure is a minimum from a search about one site. It needn't be the lowest there, nor its charge the stable one. The cell has one defect for about 100 O, and a uniform background cancels any charge. Its O are matched to the perfect film's by the least movement, which also names any vacant site, and a distance from the defect is from the nearest of that site and its H. The O K edge is the absorption of X-rays by one O's 1s electron, in the dipole approximation, as the mean of three polarisations. The cell is made self-consistent, without spin, with a whole 1s electron or half of one taken from that O and from the cell, in the meta-GGA r²SCAN or LAK. With that density held, the empty levels are found at four special k-points. A line's energy is its level, plus the cost in total energy of the whole hole in the same functional, plus one constant for each method, which puts crystalline ZnO's highest peak at 537.6 eV, the median of seven published spectra, which span 1.1 eV. Lines are Gaussians, 1 eV wide at half height, and there are no vibrations or excitations of a second electron. Everything is for 528 to 548 eV. The edge is where the cross-section first reaches 0.25 Mb, the mean energy is weighted by it, and a peak is a maximum that stands out by 3% of the highest. An initial-state shift is the depth of r²SCAN's 1s level with no hole, less the mean in the perfect cell. For that, the levels of the half of the atoms that lie furthest from the defect are aligned with the perfect cell's. The O is the hydroxyl's, or at a vacancy the one within 4 Å whose level the vacancy changes most, up or down. It's compared with the O at the same site of the perfect film. A film's spectrum would be the mean over all its O. In, Ga and Zn count as bonded to O within 2.65, 2.35 and 2.5 Å, and to H within 2.45, 2.2 and 2.25, and H to O within 1.3. At three sites in r²SCAN with a whole hole, a 3×3×3 mesh in place of the four k-points changed the cross-section by 1% on average, and moved the edge and peaks by at most 0.1 eV, though a faint peak can come or go. No larger cell was tried, and no second code has repeated a spectrum. Six measured peaks of crystalline β-Ga₂O₃, In₂O₃ and Mg(OH)₂ were compared with our nearest ones. On the scale that we had fixed beforehand, from the highest peaks of ZnO and MgO, r²SCAN's with a whole hole were 1.0 eV off on average, or 30% of the peaks' spacing, which misses our bar of 15%. That matched different peaks of MgO, so after seeing the spectra we set the scale here on ZnO alone. On it the miss is 0.5 eV (15%) with a whole hole in either functional, which is no fresh test. Half a hole does as well on the oxides, but gives no separate first peak in the hydroxide. The heights weren't checked, and we found no measured spectrum of a film like these or of a defect."], "members": [{"member": "cell 1, site 100, O 79 (In2Ga)", "LAK, whole hole": 0.15}, {"member": "cell 1, site 143, O 121 (InGaZn)", "r²SCAN, whole hole": -0.16, "r²SCAN, half a hole": -0.36, "LAK, whole hole": -0.2}, {"member": "cell 1, site 149, O 152 (In3Zn)", "note": "Its form leaves a lasting rearrangement of the film.", "r²SCAN, whole hole": -0.28, "r²SCAN, half a hole": -0.47, "LAK, whole hole": -0.24}, {"note": "Its form leaves a lasting rearrangement of the film."}, {"member": "cell 2, site 107, O 84 (InGaZn)", "note": "Its form leaves a lasting rearrangement of the film.", "r²SCAN, whole hole": -0.95, "r²SCAN, half a hole": -0.68, "LAK, whole hole": -0.9}, {"member": "cell 2, site 110, O 161 (In3Ga)", "note": "Its form relaxes to another structure in HSE06."}, {"member": "cell 2, site 127, O 100 (GaZn2)", "r²SCAN, whole hole": -0.67, "r²SCAN, half a hole": -0.73, "LAK, whole hole": -0.64}, {"r²SCAN, whole hole": -1.09, "r²SCAN, half a hole": -0.97, "LAK, whole hole": -1.03}, {"member": "cell 3, site 119, O 85 (In2Zn2)", "note": "Its form leaves a lasting rearrangement of the film.", "r²SCAN, whole hole": 0.25}, {"r²SCAN, whole hole": -0.38, "r²SCAN, half a hole": -0.5, "LAK, whole hole": -0.38}, {"r²SCAN, whole hole": -0.54, "r²SCAN, half a hole": -0.84, "LAK, whole hole": -0.53}, {"member": "cell 3, site 92, O 130 (In2Zn)", "r²SCAN, whole hole": -0.5, "r²SCAN, half a hole": -0.47, "LAK, whole hole": -0.52}, {"member": "cell 4, site 149, O 96 (In2GaZn)", "r²SCAN, half a hole": 0.06, "LAK, whole hole": 0.06}, {"member": "cell 4, site 78, O 77 (Ga2Zn)", "r²SCAN, whole hole": 0.09}, {"member": "cell 4, site 97, O 89 (InGaZn)", "r²SCAN, whole hole": -0.48, "r²SCAN, half a hole": -0.59}, {"member": "cell 5, site 103, O 140 (In2Ga)", "r²SCAN, whole hole": -0.53, "r²SCAN, half a hole": -0.69, "LAK, whole hole": -0.52}, {"member": "cell 5, site 116, O 127 (In3)", "r²SCAN, whole hole": -0.2, "r²SCAN, half a hole": -0.38}, {"r²SCAN, whole hole": -0.79, "r²SCAN, half a hole": -0.88, "LAK, whole hole": -0.78}, {"member": "cell 5, site 161, O 139 (In2Zn)", "r²SCAN, whole hole": -0.25, "LAK, whole hole": -0.24}, {"LAK, whole hole": -0.08}, {"member": "cell 6, site 152, O 152 (InZn2)", "r²SCAN, whole hole": 0.03, "r²SCAN, half a hole": -0.04, "LAK, whole hole": 0.06}, {"r²SCAN, whole hole": -0.66, "r²SCAN, half a hole": -0.79, "LAK, whole hole": -0.65}, {"member": "cell 7, site 124, O 109 (In2Zn)", "r²SCAN, whole hole": -0.45, "r²SCAN, half a hole": -0.55, "LAK, whole hole": -0.45}, {"member": "cell 7, site 130, O 87 (Ga3)", "note": "Its form lies over another that a wider search found at its site.", "r²SCAN, whole hole": -1.38, "r²SCAN, half a hole": -1.51, "LAK, whole hole": -1.41}, {"member": "cell 7, site 130, from a later search, O 112 (In3)", "note": "Its form leaves a lasting rearrangement of the film.", "r²SCAN, whole hole": 0.03, "r²SCAN, half a hole": -0.13, "LAK, whole hole": 0.08}, {"r²SCAN, whole hole": -0.02, "r²SCAN, half a hole": 0.01, "LAK, whole hole": -0.02}, {"member": "cell 7, site 149, O 142 (InGaZn)", "r²SCAN, whole hole": -0.54, "r²SCAN, half a hole": -0.75, "LAK, whole hole": -0.58}, {"member": "cell 8, site 114, O 163 (In2Ga)", "note": "Its form leaves a lasting rearrangement of the film.", "r²SCAN, whole hole": -0.47}, {"note": "Its form leaves a lasting rearrangement of the film.", "r²SCAN, whole hole": -0.69, "r²SCAN, half a hole": -0.71, "LAK, whole hole": -0.69}, {"member": "cell 8, site 152, O 86 (InGaZn2)", "r²SCAN, whole hole": -0.49, "r²SCAN, half a hole": -0.74, "LAK, whole hole": -0.57}, {"member": "cell 8, site 99, O 78 (Ga2)", "r²SCAN, whole hole": -0.8, "r²SCAN, half a hole": -0.78, "LAK, whole hole": -0.76}]}, {"quantity": "the change from the perfect film in the mean energy of the most changed O within 4 Å at charge 0, in eV", "methods_and_checks": ["Plane-wave PAW DFT in VASP 6.6.1, with the potentials In_d, Ga_d_GW, Zn, O and H, at 450 eV, in a periodic amorphous cell of about 72 metal atoms, made self-consistent at the one k-point (¼, ¼, ¼). Each run begins with a rough one in PBEsol, which in a charged cell gives a BRMIX warning, as it starts from neutral atoms. Every run is a single point at a structure that r²SCAN relaxed in our DFT code, in a cell that a learned potential had quenched. A defect's structure is a minimum from a search about one site. It needn't be the lowest there, nor its charge the stable one. The cell has one defect for about 100 O, and a uniform background cancels any charge. Its O are matched to the perfect film's by the least movement, which also names any vacant site, and a distance from the defect is from the nearest of that site and its H. The O K edge is the absorption of X-rays by one O's 1s electron, in the dipole approximation, as the mean of three polarisations. The cell is made self-consistent, without spin, with a whole 1s electron or half of one taken from that O and from the cell, in the meta-GGA r²SCAN or LAK. With that density held, the empty levels are found at four special k-points. A line's energy is its level, plus the cost in total energy of the whole hole in the same functional, plus one constant for each method, which puts crystalline ZnO's highest peak at 537.6 eV, the median of seven published spectra, which span 1.1 eV. Lines are Gaussians, 1 eV wide at half height, and there are no vibrations or excitations of a second electron. Everything is for 528 to 548 eV. The edge is where the cross-section first reaches 0.25 Mb, the mean energy is weighted by it, and a peak is a maximum that stands out by 3% of the highest. An initial-state shift is the depth of r²SCAN's 1s level with no hole, less the mean in the perfect cell. For that, the levels of the half of the atoms that lie furthest from the defect are aligned with the perfect cell's. The O is the hydroxyl's, or at a vacancy the one within 4 Å whose level the vacancy changes most, up or down. It's compared with the O at the same site of the perfect film. A film's spectrum would be the mean over all its O. In, Ga and Zn count as bonded to O within 2.65, 2.35 and 2.5 Å, and to H within 2.45, 2.2 and 2.25, and H to O within 1.3. At three sites in r²SCAN with a whole hole, a 3×3×3 mesh in place of the four k-points changed the cross-section by 1% on average, and moved the edge and peaks by at most 0.1 eV, though a faint peak can come or go. No larger cell was tried, and no second code has repeated a spectrum. Six measured peaks of crystalline β-Ga₂O₃, In₂O₃ and Mg(OH)₂ were compared with our nearest ones. On the scale that we had fixed beforehand, from the highest peaks of ZnO and MgO, r²SCAN's with a whole hole were 1.0 eV off on average, or 30% of the peaks' spacing, which misses our bar of 15%. That matched different peaks of MgO, so after seeing the spectra we set the scale here on ZnO alone. On it the miss is 0.5 eV (15%) with a whole hole in either functional, which is no fresh test. Half a hole does as well on the oxides, but gives no separate first peak in the hydroxide. The heights weren't checked, and we found no measured spectrum of a film like these or of a defect."], "members": [{"member": "cell 1, site 100, O 79 (In2Ga)", "r²SCAN, half a hole": 0.18, "LAK, whole hole": 0.15}, {"member": "cell 1, site 143, O 121 (InGaZn)", "r²SCAN, whole hole": -0.1, "LAK, whole hole": -0.08}, {"member": "cell 1, site 149, O 152 (In3Zn)", "note": "Its form leaves a lasting rearrangement of the film.", "r²SCAN, whole hole": 0.0, "LAK, whole hole": -0.02}, {"note": "Its form leaves a lasting rearrangement of the film.", "r²SCAN, whole hole": -0.02, "r²SCAN, half a hole": -0.09, "LAK, whole hole": -0.04}, {"member": "cell 2, site 107, O 84 (InGaZn)", "note": "Its form leaves a lasting rearrangement of the film.", "r²SCAN, half a hole": -0.33, "LAK, whole hole": -0.26}, {"member": "cell 2, site 110, O 161 (In3Ga)", "note": "Its form relaxes to another structure in HSE06.", "r²SCAN, whole hole": -0.26, "r²SCAN, half a hole": -0.38, "LAK, whole hole": -0.27}, {"member": "cell 2, site 127, O 100 (GaZn2)", "r²SCAN, whole hole": 0.09, "r²SCAN, half a hole": -0.09, "LAK, whole hole": 0.08}, {"r²SCAN, whole hole": -0.06, "r²SCAN, half a hole": -0.18, "LAK, whole hole": -0.06}, {"member": "cell 3, site 119, O 85 (In2Zn2)", "note": "Its form leaves a lasting rearrangement of the film.", "r²SCAN, whole hole": 0.16, "r²SCAN, half a hole": 0.09, "LAK, whole hole": 0.15}, {"r²SCAN, whole hole": 0.16, "r²SCAN, half a hole": 0.02, "LAK, whole hole": 0.15}, {"r²SCAN, half a hole": -0.02, "LAK, whole hole": 0.15}, {"member": "cell 3, site 92, O 130 (In2Zn)", "r²SCAN, whole hole": 0.4, "r²SCAN, half a hole": 0.46, "LAK, whole hole": 0.38}, {"member": "cell 4, site 149, O 96 (In2GaZn)", "r²SCAN, whole hole": -0.01, "r²SCAN, half a hole": -0.01, "LAK, whole hole": -0.02}, {"member": "cell 4, site 78, O 77 (Ga2Zn)", "r²SCAN, half a hole": 0.0, "LAK, whole hole": 0.15}, {"member": "cell 4, site 97, O 89 (InGaZn)", "r²SCAN, whole hole": -0.21, "r²SCAN, half a hole": -0.35}, {"member": "cell 5, site 103, O 140 (In2Ga)", "r²SCAN, whole hole": 0.4, "r²SCAN, half a hole": 0.34}, {"member": "cell 5, site 116, O 127 (In3)", "r²SCAN, whole hole": -0.03, "r²SCAN, half a hole": -0.2, "LAK, whole hole": -0.03}, {"r²SCAN, whole hole": -0.31, "r²SCAN, half a hole": -0.49, "LAK, whole hole": -0.31}, {"member": "cell 5, site 161, O 139 (In2Zn)", "r²SCAN, whole hole": -0.03, "r²SCAN, half a hole": -0.09, "LAK, whole hole": -0.02}, {"r²SCAN, half a hole": -0.06}, {"member": "cell 6, site 152, O 152 (InZn2)", "r²SCAN, whole hole": -0.13}, {"r²SCAN, whole hole": 0.01, "LAK, whole hole": 0.01}, {"r²SCAN, whole hole": -0.25, "r²SCAN, half a hole": -0.34, "LAK, whole hole": -0.27}, {"member": "cell 7, site 124, O 109 (In2Zn)", "r²SCAN, whole hole": -0.09, "LAK, whole hole": -0.1}, {"member": "cell 7, site 130, O 87 (Ga3)", "note": "Its form lies over another that a wider search found at its site.", "r²SCAN, whole hole": -0.36, "r²SCAN, half a hole": -0.53, "LAK, whole hole": -0.37}, {"member": "cell 7, site 130, from a later search, O 112 (In3)", "note": "Its form leaves a lasting rearrangement of the film.", "r²SCAN, whole hole": -0.27, "r²SCAN, half a hole": -0.29, "LAK, whole hole": -0.29}, {"r²SCAN, whole hole": 0.13, "r²SCAN, half a hole": 0.07, "LAK, whole hole": 0.13}, {"member": "cell 7, site 149, O 142 (InGaZn)", "r²SCAN, whole hole": 0.13, "r²SCAN, half a hole": 0.0, "LAK, whole hole": 0.13}, {"member": "cell 8, site 114, O 163 (In2Ga)", "note": "Its form leaves a lasting rearrangement of the film.", "r²SCAN, half a hole": -0.16}, {"note": "Its form leaves a lasting rearrangement of the film.", "r²SCAN, whole hole": 0.03, "r²SCAN, half a hole": -0.07, "LAK, whole hole": 0.03}, {"member": "cell 8, site 152, O 86 (InGaZn2)", "r²SCAN, whole hole": -0.04, "LAK, whole hole": -0.07}, {"member": "cell 8, site 99, O 78 (Ga2)", "r²SCAN, whole hole": -0.01, "r²SCAN, half a hole": -0.08, "LAK, whole hole": 0.01}]}]}